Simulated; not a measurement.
{"formula": "AcPdPt2Ga2", "space_group": "P-3m1", "property": "electric field gradients and quadrupole couplings", "method": {"name": "r²SCAN", "program": "our DFT code", "known_error": "These runs use's own PAW data, which differ from the ground state's."}, "notes": ["The gradients are for atoms at rest. Vzz is the tensor's principal value of largest size. A coupling is the size of eQVzz/h, for the isotope's tabulated quadrupole moment Q (Stone, IAEA, INDC(NDS)-0833, 2021).", "Spin–orbit coupling is left out, which can move the gradients at and beside Pt. In our tests it moved some heavy elements' by next to nothing, and Bi's in Bi₂Se₃ by over half.", "We haven't compared a gradient at Ac and Pt with measurement, so the known error doesn't cover it."], "caution": "Some of these results are doubtful; see the notes after them.", "structure": {"cell": {"a": 4.357, "c": 7.149}, "sites": [["Ac", "1a", 0, 0, 0], ["Pd", "1b", 0, 0, 0.5], ["Pt", "2d", "1/3", "2/3", 0.2931], ["Ga", "2d", "1/3", "2/3", 0.6587]], "relaxed_in": "r²SCAN", "starting_structure": "a calculated one from the Alexandria database"}, "values": {"sites": {"Ac": {"Vzz_1e21_V_per_m2": -29.6, "asymmetry": 0.0}, "Pd": {"Vzz_1e21_V_per_m2": 0.83, "asymmetry": 0.0, "isotope": "105Pd", "quadrupole_coupling_size_MHz": 13.2, "highest_NQR_line_MHz": 3.95}, "Pt": {"Vzz_1e21_V_per_m2": 12.3, "asymmetry": 0.0, "Vzz_axis": "along c (towards a neighbouring Ga)"}, "Ga": {"Vzz_1e21_V_per_m2": 7.55, "asymmetry": 0.0, "isotope": "69Ga", "quadrupole_coupling_size_MHz": 31.2, "highest_NQR_line_MHz": 15.6}}}, "ground_state": {"method": "r²SCAN", "program": "our DFT code", "energy_above_hull_meV_per_atom": 0, "magnetic_order": "none"}, "notes_on_the_results": {"notes": ["By Löwdin's projections in our DFT code, Pt's d orbitals hold 8.97 electrons, and dxy + dx²−y² − (dxz + dyz)/2 − dz² is −0.05, with z along the axis of Vzz. These counts move charge from anions to cations, so they compare only between sites with like neighbours, and to about 0.03 electron. A positive imbalance makes Vzz more positive, but uneven p orbitals, which aren't counted, often outweigh it.", "The gradient at Pd and Pt is what is left of large parts that cancel. In our repeats of gradients over 0.3 × 10²¹ V/m² that passed our other checks, our DFT code's and VASP's sizes differed by over a quarter at 3 of 36 sites of Pd.", "At Ac, Pd and Ga, a coarser mesh of k-points may change the gradient by up to a quarter, or by 0.04 × 10²¹ V/m² where it is small."]}, "run_times": {"this_property": ["Our DFT code, r²SCAN single point with electric field gradients (6 atoms, 3,600 k-points): 59 s on 4 vCPUs (Intel Xeon).", "Our DFT code, r²SCAN single point with electric field gradients on a coarser k-mesh as a check (6 atoms, 1,944 k-points): 14 s on 4 vCPUs (Intel Xeon).", "Our DFT code, r²SCAN single point (6 atoms, 972 k-points): 41 s on 4 vCPUs (Intel Xeon).", "Together these used 7.6 vCPU-minutes."]}}